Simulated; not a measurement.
{"formula": "CsLaTeS", "space_group": "R3m", "property": "relaxed structure and formation energy", "method": {"name": "r²SCAN+rVV10", "program": "dft"}, "notes": ["A learned potential took the relaxation's first steps, and DFT finished it. No distortion of lower symmetry was looked for, except any that an order of spins or orbitals brings, so the crystal may be unstable against one.", "The values with spin–orbit coupling rest on a further run, with no atom moved. All the others leave it out.", "The hull is built from a list of measured and predicted phases of these elements, in the same method. Most of those were relaxed by a learned potential and then loosely by DFT, which in a few left the potential's cell as it was.", "Our list of phases has no other structure of this formula, so none was compared.", "The gap in r²SCAN+rVV10 is typically 20 to 30% too narrow, by our tests.", "With spin–orbit coupling a gap in r²SCAN+rVV10 is usually too narrow, so it needn't be nearer the real one than the gap without."], "values": {"formation_energy_eV_per_atom": -1.951, "energy_above_hull_meV_per_atom": 27, "cohesive_energy_eV_per_atom": 4.6, "band_gap_eV": 1.89, "gap_is_direct": false, "least_direct_gap_eV": 2.32, "density_g_per_cm3": 4.82, "volume_Å3_per_atom": 37.14, "magnetic_order": "none", "formation_energy_with_spin_orbit_eV_per_atom": -1.949, "band_gap_with_spin_orbit_eV": 1.67, "least_direct_gap_with_spin_orbit_eV": 2.21, "dimensions_of_bonding": 3, "is_polar": true, "nearest_neighbours_Å": {"La–S": 2.94, "La–Te": 3.22, "Cs–S": 3.61}, "neighbours": {"Cs": "3 S at 3.61 Å and 3 Te at 3.74 Å [CsS₃Te₃ octahedron, angles 74 to 104°]", "La": "3 S at 2.94 Å and 3 Te at 3.22 Å [LaS₃Te₃ octahedron, angles 86 to 100°]", "Te": "3 La at 3.22 Å and 3 Cs at 3.74 Å", "S": "3 La at 2.94 Å and 3 Cs at 3.61 Å"}, "lowest_mixture_of_other_formulas": [{"formula": "CsLaTe2", "space_group": "R-3m", "share_of_atoms": 0.5, "formation_energy_eV_per_atom": -1.759, "structure_is_by_analogy": true}, {"formula": "CsLaS2", "space_group": "P6_3/mmc", "share_of_atoms": 0.5, "formation_energy_eV_per_atom": -2.196, "structure_is_by_analogy": true}], "energy_above_that_mixture_meV_per_atom": 27}, "structure": {"cell": {"a": 4.496, "c": 25.455}, "sites": [["Cs", "3a", 0, 0, 0], ["La", "3a", 0, 0, 0.4862], ["Te", "3a", 0, 0, 0.2277], ["S", "3a", 0, 0, 0.7651]], "relaxed_in": "r²SCAN+rVV10", "before_relaxation": {"source": "a calculated one from the Open Quantum Materials Database", "space_group": "R3m", "cell": {"a": 4.535, "c": 25.607}, "sites": [["Cs", "3a", 0, 0, 0], ["La", "3a", 0, 0, 0.4869], ["Te", "3a", 0, 0, 0.2279], ["S", "3a", 0, 0, 0.7676]]}}, "notes_on_the_results": {"notes": ["Through its 3 Te and 3 S, La shares edges with 6 La. That count leaves out Cs.", "The formation energy is relative to bcc Cs, double hcp La, trigonal Te and orthorhombic S₈.", "No moments survive from a start with parallel spins.", "The band gap is indirect, from Γ to the zone-boundary point k = (0, 0.5, 1). The least direct gap lies at the zone-boundary point k = (0, 0.5, 1). Here k is in the reciprocal axes of the conventional cell."], "on_the_method": {"known_error": "On compounds with a large volume per atom in our tests, it missed measured formation enthalpies by 0.06 eV per atom and volumes by 1.7% on average. Its competing phases and elements may have used any of our builds. Put on one zero, their energies agreed within 0.13 meV per atom in nine of ten, but about one magnetic run in fifty ended in another state."}}, "run_times": {"relaxation_and_ground_state": ["The learned potential PET-MAD, first guess at the structure, which DFT may not use (4 atoms): 9 s on 4 vCPUs (AMD EPYC).", "r²SCAN+rVV10 single point, 2 runs (4 atoms): 6 s (49 k-points) and 13 s (64 k-points, spin-polarised) on 4 vCPUs (Intel Xeon).", "r²SCAN+rVV10 relaxation, 2 runs (4 atoms): 10 s (64 k-points, 6 steps) and 17 s (338 k-points, 3 steps) on 4 vCPUs (Intel Xeon).", "r²SCAN+rVV10 single point with band energies, 2 runs (4 atoms, 64 k-points): 6 s (bands at 14 k-points) and 14 s (bands at 49 k-points) on 4 vCPUs (Intel Xeon).", "r²SCAN+rVV10+SOC single point with band energies (4 atoms, 49 k-points, bands at 10 k-points): 13 s on 4 vCPUs (Intel Xeon).", "r²SCAN+rVV10+SOC single point with band energies (4 atoms, 49 k-points, with a search for the band edges over many further k-points): 10 s on 16 vCPUs (Intel Xeon).", "Together these used 8.5 vCPU-minutes."]}}